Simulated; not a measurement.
{"formula": "CsPuBr6", "space_group": "R-3m", "property": "relaxed structure and formation energy", "method": {"name": "r²SCAN+rVV10", "program": "dft", "known_error": "On compounds of Pa to Cm in our tests, with or without rVV10, it missed over 50 measured formation enthalpies by 0.07 to 0.08 eV per atom and 147 volumes by 2.2% on average."}, "notes": ["A learned potential took the relaxation's first steps, and DFT finished it. No distortion of lower symmetry was looked for, except any that an order of spins or orbitals brings, so the crystal may be unstable against one.", "The values with spin–orbit coupling rest on a further run, with no atom moved and the spins started along c. All the others leave it out. With Pa to Cm we haven't tested the coupling's effect on the formation energy against measurement, and it can differ much between functionals and between programs.", "The hull is built from a list of measured and predicted phases of these elements, in the same method. Most of those were relaxed by a learned potential and then loosely by DFT, which in a few left the potential's cell as it was.", "In our tests the cohesive energies of Th to Cm missed by up to 1 eV per atom.", "The density takes Pu's mass number as 244.", "The formation energy is relative to bcc Cs, distorted δ-Pu (not its usual form, antiferromagnetic in r²SCAN+rVV10, unlike the real metal) and solid Br₂.", "Our list of phases has no other structure of this formula, so none was compared.", "A partly filled 5f shell has several states in r²SCAN, and a calculation can end in one that is up to 0.1 eV per atom above the lowest, with another gap and another ranking of the magnetic orders.", "The moments on plutonium are the spins alone, without the orbital moment, which opposes the spin and is usually as large or larger. The real moments on plutonium, and their order, may be quite different, or they may vanish.", "Plutonium has no stable isotope, so this crystal is radioactive.", "Its gap is called direct or indirect in the zone of the magnetic cell, which is twice as large as the crystal's primitive cell and folds its bands. r²SCAN puts the filled 5f levels of plutonium too high and the empty ones too low, so the real gap may be much wider than r²SCAN's, as it was by 1.5 to 2 eV in our tests of three dioxides.", "Its two gaps alone don't show whether spin–orbit coupling has inverted the bands.", "r²SCAN+rVV10 can choose the wrong magnetic order, or give one to a crystal that really has none."], "structure": {"cell": {"a": 10.311, "c": 9.514}, "sites": [["Cs", "3a", 0, 0, 0], ["Pu", "3b", 0, 0, 0.5], ["Br", "18h", 0.1212, 0.8788, 0.6658]], "relaxed_in": "r²SCAN+rVV10", "before_relaxation": {"source": "a calculated one from the Alexandria database", "space_group": "R-3m", "cell": {"a": 10.841, "c": 9.752}, "sites": [["Cs", "3a", 0, 0, 0], ["Pu", "3b", 0, 0, 0.5], ["Br", "18h", 0.1166, 0.8834, 0.6618]]}}, "values": {"formation_energy_eV_per_atom": -1.484, "energy_above_hull_meV_per_atom": 82, "cohesive_energy_eV_per_atom": 3.16, "band_gap_eV": 0.37, "gap_is_direct": false, "least_direct_gap_eV": 0.39, "density_g_per_cm3": 4.87, "volume_Å3_per_atom": 36.5, "magnetic_order": "antiferromagnetic", "kind_of_order_is_decided_in_this_method": true, "net_moment_μB_per_formula_unit": 0.0, "formation_energy_with_spin_orbit_eV_per_atom": -1.525, "band_gap_with_spin_orbit_eV": 0.57, "dimensions_of_bonding": 3, "is_polar": false, "nearest_neighbours_Å": {"Pu–Br": 2.68, "Cs–Br": 3.79}, "neighbours": {"Cs": "12 Br (6 at 3.79 and 6 at 3.85 Å)", "Pu": "6 Br at 2.68 Å [PuBr₆ octahedron]", "Br": "1 Pu at 2.68 Å and 2 Cs at 3.79 and 3.85 Å"}, "lowest_mixture_of_other_formulas": [{"formula": "Cs2PuBr6", "space_group": "Fm-3m", "share_of_atoms": 0.562, "formation_energy_eV_per_atom": -1.905, "structure_is_by_analogy": true}, {"formula": "PuBr4", "space_group": "C2/c", "share_of_atoms": 0.312, "formation_energy_eV_per_atom": -1.583, "structure_is_by_analogy": true}, {"formula": "Br2", "share_of_atoms": 0.125}], "energy_above_that_mixture_meV_per_atom": 82}, "run_times": {"relaxation_and_ground_state": ["The learned potential PET-OMat, first guess at the structure, which DFT may not use (8 atoms): 11 s on 4 vCPUs (AMD EPYC).", "r²SCAN+rVV10 single point, 5 runs (8 atoms, spin-polarised): from 46 s (80 k-points, light settings) to 69 s (160 k-points) on 4 vCPUs (Intel Xeon), summing to 4.7 min.", "r²SCAN+rVV10 single point, 3 runs (16 atoms, spin-polarised, light settings): from 28 s (40 k-points) to 32 s (50 k-points) on 16 vCPUs (Intel Xeon), summing to 90 s.", "r²SCAN+rVV10 relaxation, 5 runs (spin-polarised): from 17 s (8 atoms, 160 k-points, 2 steps) to 3.5 min (16 atoms, 80 k-points, 2 steps) on 16 vCPUs, summing to 7.0 min.", "r²SCAN+rVV10 single point with band energies, 3 runs (16 atoms, spin-polarised): from 36 s (80 k-points, bands at 87 k-points) to 93 s (80 k-points, bands at 16 k-points) on 16 vCPUs, summing to 3.3 min.", "r²SCAN+rVV10+SOC single point with band energies, 2 runs (16 atoms, 20 k-points): 1.8 min (bands at 13 k-points) and 7.1 min (with a search for the band edges over many further k-points) on 16 vCPUs (AMD EPYC).", "Together these used 5.8 vCPU-hours."]}}